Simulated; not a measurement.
{"material": "amorphous SiO₂/largely crystalline HfO₂ with an oxide layer of 50% Ba and 50% Tl", "family": "dipole layers between amorphous silica and largely crystalline hafnia", "design": {"dopant": "Tl", "codopant": "Ba", "share": 50}, "added_cations_1e14_per_cm2": {"Ba": 3.63, "Tl": 3.63}, "method": "Learned potentials made this structure. NEP89 quenched the two films, and PET-MAD relaxed them, and then, with every mass set to 25 u, melted the middle of the stack at 5000 K, held it at 3200 K for 4.5 ps, cooled it to 1400 K in 9 ps and then to 100 K, and relaxed it. r²SCAN at 500 eV (PAW, Γ point, dipole correction) then relaxed it for up to 12 steps, towards 0.12 eV/Å. Atoms tagged 0 stayed where the potentials put them, and those tagged 2 moved as one body. The undoped stacks' and crystalline oxides' values were calculated beforehand in the DFT code, with the same PAW files. A threshold shift is the vacuum step of a blank, which is the same stack with a layer of HfO₂, less this stack's.", "check_against_measurements": "This method missed its check: for six elements, differences between mean shifts were 0.32 V off, where 0.25 was allowed and predicting no change gives 0.44. That supports a large change's direction, and not its size. The other quantities are unchecked. No measured shift was compared for Ba. No measured shift was compared for Tl.", "limits": "There is no silicon channel, gate metal or fixed charge, and the layer was put at the interface by hand. The potentials have no explicit long-range electrostatics. PET-MAD's energies favour large dipoles more than r²SCAN's do, so it probably exaggerates differences between layers. The slab's free faces can set its gap. The melt's height is fixed by an assumed volume for each oxide, which the added thickness mostly repeats.", "note": "This is one small glass. Its step scatters from glass to glass by 0.6 to 1.2 V, depending on the layer, so only the mean of many is a prediction. A state's shares are as the DFT code divides it among the atoms, and another division would give other shares.", "zero_of_the_shifts": "The blank only adds HfO₂ to HfO₂, which should shift nothing, yet its vacuum step lies 0.26 ± 0.05 V from that of the stack with no layer, for an unknown cause. So the zero of these shifts is unsure by about that much, and those from the blank were mostly more negative than the measured ones.", "threshold_shift_of_all_cells_V": {"mean": -1.198, "standard_error": 0.087, "cells": 123, "mean_from_the_stack_with_no_layer": -0.944}, "r2SCAN": {"vacuum_step_hafnia_less_silica_eV": -0.21, "slab_gap_eV": 3.465, "highest_filled_state_shares": {"O": 0.65, "Si": 0.02, "Hf": 0.02, "Tl": 0.29, "Ba": 0.02}, "lowest_empty_state_shares": {"O": 0.35, "Si": 0.02, "Hf": 0.08, "Tl": 0.55, "Ba": 0.01}, "threshold_shift_V": -0.338, "largest_force_left_eV_per_angstrom": 0.096, "dopants": {"Ba": {"effective_coordination_number": 4.57, "oxygen_bond_angstrom": 2.638, "share_of_its_oxygens_on_Si": 0.8, "share_of_its_oxygens_on_Hf": 0.2}, "Tl": {"effective_coordination_number": 3.23, "oxygen_bond_angstrom": 2.597, "share_of_its_oxygens_on_Si": 0.54, "share_of_its_oxygens_on_Hf": 0.54}}, "Si_O_Si_bridges": 43, "oxygens_on_one_Si": 10, "O_O_bonds": 0}, "structure_from_the_learned_potentials": {"cell_angstrom": [10.5, 10.5, 29.0], "elements": "O O Si Si O O O O O Si O O O Si Si Si O O Si O Si O O Si O Si O Si O O O O O O O Si Si O Si O Si Si Si O O O Si Si O Si O O O O Si O O Si O O O O O O Si O O O O O Si O Hf O O O O Hf Hf Hf O O O O O Hf O Hf O Hf O O O O Hf Hf O O Hf O O O Hf Hf Hf O O O O Hf O O Hf O O Hf Hf O O O O O O O O Hf O Hf O O O O Hf O O O Hf Hf O Hf O O Hf O Tl Tl Ba Ba O O O Ba Ba O O Tl O Tl", "tags": "01011100010100111110101100111011011000000010000101000001101110110101001122121222111121212111222212121112122211222112112212211112111212212221121211111111111111", "positions_angstrom": [[4.548, 9.423, 6.098], [9.746, 3.476, 9.207], [1.286, 8.733, 8.707], [0.587, 2.545, 9.617], [8.415, 2.458, 12.64], [3.747, 1.929, 10.85], [8.358, 1.677, 8.268], [8.595, 7.397, 7.561], [8.01, 4.345, 7.373], [4.478, 5.578, 9.959], [7.079, 8.586, 5.608], [0.455, 1.699, 10.913], [4.397, 6.359, 8.485], [4.321, 5.8, 6.988], [5.948, 7.336, 12.152], [8.333, 0.948, 12.919], [8.935, 8.81, 9.651], [8.266, 8.563, 14.459], [8.122, 10.118, 14.876], [0.946, 1.65, 8.25], [9.339, 7.318, 9.01], [2.76, 8.645, 8.019], [5.878, 1.436, 9.494], [10.467, 6.796, 12.771], [8.089, 6.135, 5.382], [7.242, 4.876, 6.028], [7.015, 8.362, 11.459], [4.524, 2.437, 9.523], [4.579, 8.095, 12.417], [6.336, 0.711, 5.126], [5.639, 6.19, 10.945], [3.064, 5.747, 10.737], [6.229, 2.314, 7.165], [7.801, 6.608, 16.07], [9.43, 0.411, 14.144], [0.662, 1.818, 6.639], [0.393, 9.435, 6.032], [3.767, 2.085, 8.1], [6.037, 2.273, 5.568], [2.039, 2.406, 6.063], [8.977, 3.139, 7.837], [6.831, 1.205, 8.166], [3.509, 2.545, 12.476], [0.237, 0.528, 5.733], [6.647, 10.227, 7.545], [4.456, 2.57, 5.427], [3.451, 2.866, 6.682], [8.543, 8.857, 11.201], [1.895, 8.942, 5.59], [1.824, 4.734, 11.172], [9.952, 2.892, 6.554], [6.951, 3.549, 5.056], [3.434, 4.455, 6.964], [9.718, 8.455, 5.439], [8.378, 7.651, 5.974], [4.918, 4.017, 9.662], [1.62, 3.835, 9.838], [3.227, 8.516, 6.445], [8.633, 10.409, 11.677], [1.168, 7.44, 13.595], [2.864, 1.319, 13.306], [3.613, 6.975, 6.118], [6.696, 6.636, 13.446], [2.365, 3.771, 12.36], [6.135, 9.835, 6.047], [8.752, 6.194, 9.924], [0.512, 7.299, 8.883], [9.712, 8.028, 11.983], [0.296, 9.447, 7.645], [5.799, 5.492, 6.422], [7.954, 6.963, 14.528], [1.714, 9.388, 10.096], [1.553, 0.059, 22.414], [5.388, 8.813, 21.935], [9.03, 8.71, 18.145], [0.184, 0.063, 23.887], [9.216, 7.016, 19.957], [9.39, 1.809, 23.515], [1.552, 7.059, 22.413], [9.39, 8.807, 23.517], [1.256, 5.463, 18.29], [6.612, 1.834, 18.308], [2.452, 0.101, 16.417], [1.221, 8.65, 18.319], [5.433, 7.062, 23.893], [7.807, 6.985, 18.378], [8.245, 0.059, 23.943], [5.204, 5.31, 19.76], [2.665, 1.809, 22.131], [10.38, 5.294, 19.819], [2.756, 3.494, 16.438], [6.557, 0.011, 20.252], [0.185, 7.062, 23.888], [8.244, 3.56, 23.942], [4.137, 8.808, 23.518], [6.801, 7.059, 22.419], [9.053, 5.203, 18.209], [0.138, 5.315, 21.93], [2.434, 10.338, 18.343], [7.913, 1.809, 22.131], [4.852, 3.189, 13.009], [9.275, 0.074, 19.882], [7.91, 3.541, 18.697], [1.552, 3.559, 22.414], [5.209, 8.815, 19.738], [8.244, 7.058, 23.944], [5.433, 0.061, 23.892], [7.914, 5.31, 22.13], [6.546, 8.796, 18.259], [5.344, 1.788, 19.848], [7.915, 8.808, 22.131], [5.433, 3.561, 23.893], [4.137, 5.309, 23.519], [1.248, 7.048, 20.344], [1.294, 3.622, 20.217], [4.138, 1.808, 23.52], [7.854, 0.004, 18.4], [6.56, 5.201, 18.299], [0.138, 8.814, 21.931], [5.387, 5.314, 21.936], [4.052, 7.075, 20.239], [0.184, 3.56, 23.886], [2.992, 3.56, 23.942], [3.784, 5.507, 18.272], [4.122, 3.365, 19.527], [0.021, 1.818, 19.754], [6.567, 3.578, 20.314], [6.802, 0.058, 22.42], [6.55, 7.037, 20.145], [9.178, 1.954, 18.153], [9.233, 6.199, 13.73], [2.993, 0.059, 23.942], [2.616, 7.068, 18.843], [0.138, 1.814, 21.929], [2.666, 8.81, 22.127], [1.275, 0.012, 20.215], [9.389, 5.309, 23.516], [6.801, 3.56, 22.419], [5.386, 1.814, 21.935], [2.515, 3.8, 18.329], [3.746, 8.656, 18.266], [2.992, 7.059, 23.941], [10.316, 8.786, 19.792], [2.665, 5.31, 22.129], [4.312, 10.231, 14.927], [5.121, 3.591, 15.429], [4.232, 9.54, 10.266], [0.977, 10.269, 12.326], [4.087, 0.28, 19.49], [0.548, 5.585, 11.781], [7.069, 0.316, 13.797], [1.013, 1.922, 15.621], [7.913, 4.407, 11.309], [1.527, 1.837, 18.334], [9.267, 3.538, 20.164], [0.179, 7.078, 16.264], [7.903, 0.013, 16.371], [3.29, 6.376, 13.984]]}, "structure_after_r2SCAN": {"cell_angstrom": [10.5, 10.5, 29.0], "elements": "O O Si Si O O O O O Si O O O Si Si Si O O Si O Si O O Si O Si O Si O O O O O O O Si Si O Si O Si Si Si O O O Si Si O Si O O O O Si O O Si O O O O O O Si O O O O O Si O Hf O O O O Hf Hf Hf O O O O O Hf O Hf O Hf O O O O Hf Hf O O Hf O O O Hf Hf Hf O O O O Hf O O Hf O O Hf Hf O O O O O O O O Hf O Hf O O O O Hf O O O Hf Hf O Hf O O Hf O Tl Tl Ba Ba O O O Ba Ba O O Tl O Tl", "tags": "01011100010100111110101100111011011000000010000101000001101110110101001122121222111121212111222212121112122211222112112212211112111212212221121211111111111111", "positions_angstrom": [[4.548, 9.423, 6.098], [9.751, 3.459, 9.208], [1.286, 8.733, 8.707], [0.591, 2.524, 9.621], [8.454, 2.46, 12.586], [3.726, 1.913, 10.782], [8.358, 1.677, 8.268], [8.595, 7.397, 7.561], [8.01, 4.345, 7.373], [4.497, 5.566, 9.931], [7.079, 8.586, 5.608], [0.49, 1.683, 10.924], [4.397, 6.359, 8.485], [4.321, 5.8, 6.988], [5.975, 7.339, 12.065], [8.376, 0.935, 12.77], [8.923, 8.815, 9.556], [8.271, 8.448, 14.2], [8.135, 9.991, 14.63], [0.946, 1.65, 8.25], [9.344, 7.307, 8.996], [2.76, 8.645, 8.019], [5.89, 1.445, 9.492], [10.498, 6.776, 12.586], [8.089, 6.135, 5.382], [7.242, 4.876, 6.028], [7.037, 8.371, 11.386], [4.538, 2.446, 9.5], [4.619, 8.108, 12.368], [6.336, 0.711, 5.126], [5.658, 6.206, 10.872], [3.092, 5.705, 10.707], [6.229, 2.314, 7.165], [7.898, 6.439, 15.841], [9.452, 0.309, 13.963], [0.662, 1.818, 6.639], [0.393, 9.435, 6.032], [3.767, 2.085, 8.1], [6.037, 2.273, 5.568], [2.039, 2.406, 6.063], [8.977, 3.139, 7.837], [6.831, 1.205, 8.166], [3.54, 2.532, 12.394], [0.237, 0.528, 5.733], [6.647, 10.227, 7.545], [4.456, 2.57, 5.427], [3.451, 2.866, 6.682], [8.561, 8.871, 11.105], [1.895, 8.942, 5.59], [1.851, 4.69, 11.11], [9.952, 2.892, 6.554], [6.951, 3.549, 5.056], [3.434, 4.455, 6.964], [9.718, 8.455, 5.439], [8.378, 7.651, 5.974], [4.957, 4.015, 9.62], [1.655, 3.792, 9.779], [3.227, 8.516, 6.445], [8.653, 10.44, 11.5], [1.201, 7.42, 13.403], [2.949, 1.28, 13.216], [3.613, 6.975, 6.118], [6.708, 6.54, 13.3], [2.377, 3.736, 12.312], [6.135, 9.835, 6.047], [8.752, 6.197, 9.922], [0.512, 7.299, 8.883], [9.753, 8.05, 11.855], [0.296, 9.447, 7.645], [5.799, 5.492, 6.422], [8.003, 6.85, 14.319], [1.722, 9.388, 10.088], [1.752, -0.308, 22.041], [5.587, 8.446, 21.562], [9.227, 8.396, 17.789], [0.384, -0.304, 23.514], [9.416, 6.662, 19.576], [9.589, 1.442, 23.141], [1.751, 6.692, 22.04], [9.589, 8.44, 23.144], [1.47, 5.096, 17.904], [6.832, 1.497, 17.985], [2.416, -0.272, 16.046], [1.406, 8.273, 17.96], [5.632, 6.695, 23.52], [7.982, 6.64, 18.036], [8.444, -0.308, 23.569], [5.415, 4.953, 19.404], [2.864, 1.442, 21.757], [10.588, 4.944, 19.44], [3.03, 3.071, 16.139], [6.738, -0.348, 19.89], [0.384, 6.695, 23.514], [8.444, 3.192, 23.568], [4.336, 8.441, 23.145], [7.0, 6.692, 22.046], [9.269, 4.844, 17.822], [0.337, 4.948, 21.557], [2.598, 9.974, 17.971], [8.112, 1.442, 21.758], [4.912, 3.198, 12.815], [9.479, -0.262, 19.556], [8.125, 3.19, 18.336], [1.752, 3.192, 22.04], [5.38, 8.466, 19.369], [8.443, 6.691, 23.571], [5.632, -0.306, 23.518], [8.113, 4.943, 21.757], [6.734, 8.436, 17.928], [5.539, 1.444, 19.492], [8.114, 8.441, 21.758], [5.632, 3.194, 23.52], [4.336, 4.942, 23.146], [1.447, 6.677, 19.966], [1.497, 3.275, 19.848], [4.337, 1.441, 23.147], [8.026, -0.349, 18.12], [6.77, 4.846, 17.945], [0.337, 8.446, 21.557], [5.586, 4.947, 21.563], [4.242, 6.726, 19.87], [0.384, 3.193, 23.512], [3.191, 3.193, 23.568], [4.008, 5.147, 17.912], [4.326, 3.019, 19.206], [0.222, 1.47, 19.398], [6.774, 3.227, 19.945], [7.001, -0.309, 22.046], [6.735, 6.679, 19.785], [9.425, 1.618, 17.773], [9.258, 6.121, 13.487], [3.192, -0.308, 23.569], [2.825, 6.702, 18.474], [0.337, 1.447, 21.555], [2.865, 8.442, 21.754], [1.482, -0.363, 19.828], [9.588, 4.942, 23.142], [7.0, 3.192, 22.046], [5.585, 1.447, 21.562], [2.744, 3.446, 18.011], [3.929, 8.299, 17.874], [3.191, 6.692, 23.567], [10.514, 8.433, 19.442], [2.864, 4.942, 21.756], [4.45, 10.273, 14.794], [5.336, 3.377, 15.234], [4.24, 9.594, 10.276], [1.044, 10.189, 12.33], [4.299, -0.055, 19.042], [0.57, 5.548, 11.637], [7.099, 0.259, 13.588], [1.028, 1.737, 15.448], [7.846, 4.404, 11.305], [1.747, 1.493, 18.011], [9.471, 3.185, 19.799], [0.288, 6.916, 16.026], [7.911, -0.208, 16.13], [3.339, 6.408, 13.944]]}, "run_times": ["melt and quench of 2 cells with the learned potential PET-MAD, 64 runs (158 atoms): 1,939 to 5,186 s each on 4 vCPUs (AMD EPYC, Intel Xeon).", "r²SCAN relaxation, 123 runs (158 atoms): 122 to 1,612 s each on 16 vCPUs (AMD EPYC, Intel Xeon).", "HSE06 single point, 4 runs (158 atoms): 371 to 1,193 s each on 16 vCPUs (AMD EPYC, Intel Xeon)."]}